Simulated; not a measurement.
{"material": "amorphous Nb₀.₅Sc₀.₅O₁.₂₂N₀.₅₂ on GaN", "family": "amorphous insulators on GaN and silicon carbide", "design": {"channel": "GaN", "host": "Sc", "guest": "Nb", "share": 0.5, "nitrogen": 0.3}, "what": "one periodic stack of amorphous Nb₀.₅Sc₀.₅O₁.₂₂N₀.₅₂ and GaN(0001), with two interfaces", "formula": "Ga120Nb21Sc21H18N144O57", "method": "Quenched from the melt with the learned potential PET-MAD, and partly relaxed in r²SCAN with the channel's inner planes held. The barriers use this stack's line-up, HSE06 edges for the channel, and dielectric-dependent PBE0 edges for the vibrating glass. The channel is two mirrored halves, whose backs are capped with hydrogen and face each other across a gap.", "check_against_measurements": {"summary": "Barriers for holes were compared with 18 photoemission values from three groups, mostly of simple oxides on GaN. A change of insulator within one group's values was 0.63 eV off, against 1.03 eV for predicting no change, but among the metal oxides alone it was hardly better than predicting no change. Barriers for electrons failed the same check (1.6 eV off, no better than no change), and oxynitrides, the interface's own dipole and the other properties are unchecked.", "properties": {"barrier for holes": {"bar": "missed, with an error in a change of 0.63 eV, where 0.5 was allowed and predicting no change gives 1.03", "least_change_taken_as_resolved": "0.65 eV"}}, "failed": {"barrier for electrons": "an error in a change of 1.63 eV, against a bar of 0.50 and 1.60 for predicting no change"}}, "caveats": ["The hybrid's gaps of these glasses can miss those of real films by about 2 eV either way. Silica's is 9.9 eV against a measured 8.9 (Afanas'ev and Stesmans, 2000), and MgO's barriers on GaN are 2.3 eV for holes and 0.1 for electrons, against a measured 1.2 and 2.8 (Supardan and colleagues, 2019)."], "caution": "Some of these results are doubtful; see the notes after them.", "quench_ps": 13.8, "barriers_ev": {"electrons": 0.215, "holes": 0.292}, "r2scan_gap_at_one_k_point_ev": 1.846, "largest_force_left_ev_angstrom": 0.056, "structure_from_learned_potential": {"lattice_angstrom": [[9.567, 5.524, 0.0], [-9.567, 5.524, 0.0], [0.0, 0.0, 46.881]], "sites_fractional": [["Ga", 0.9971, 0.4995, 0.5983], ["Ga", 0.1705, 0.8354, 0.5996], ["Ga", 0.9964, 0.9981, 0.6003], ["Ga", 0.162, 0.3313, 0.5979], ["Ga", 0.3326, 0.6627, 0.5988], ["Ga", 0.3288, 0.164, 0.598], ["Ga", 0.4963, 0.4985, 0.5975], ["Ga", 0.663, 0.8301, 0.5993], ["Ga", 0.5022, 0.002, 0.5969], ["Ga", 0.665, 0.3365, 0.597], ["Ga", 0.8358, 0.67, 0.5983], ["Ga", 0.8293, 0.1684, 0.5987], ["N", 0.1661, 0.666, 0.5855], ["N", 0.3338, 0.0002, 0.5845], ["N", 0.1613, 0.1642, 0.585], ["N", 0.3293, 0.4973, 0.5842], ["N", 0.4986, 0.831, 0.5847], ["N", 0.4947, 0.3307, 0.5845], ["N", 0.6661, 0.6644, 0.585], ["N", 0.8302, 0.9996, 0.5858], ["N", 0.6656, 0.1689, 0.5841], ["N", 0.8337, 0.504, 0.5841], ["N", 0.004, 0.8371, 0.5853], ["N", 0.9974, 0.3339, 0.5844], ["Ga", 0.1667, 0.6667, 0.5436], ["Ga", 0.3331, 0.9998, 0.543], ["Ga", 0.1656, 0.166, 0.5433], ["Ga", 0.3326, 0.4997, 0.5428], ["Ga", 0.5, 0.8326, 0.5432], ["Ga", 0.4991, 0.3328, 0.5429], ["Ga", 0.6669, 0.6665, 0.5432], ["Ga", 0.8332, 0.9999, 0.5438], ["Ga", 0.6669, 0.1669, 0.5427], ["Ga", 0.8339, 0.501, 0.5428], ["Ga", 0.001, 0.8343, 0.5435], ["Ga", 0.9997, 0.3336, 0.543], ["N", 0.0, 0.5, 0.5294], ["N", 0.1667, 0.8333, 0.5294], ["N", 0.0, 0.0, 0.5294], ["N", 0.1667, 0.3333, 0.5294], ["N", 0.3333, 0.6667, 0.5294], ["N", 0.3333, 0.1667, 0.5294], ["N", 0.5, 0.5, 0.5294], ["N", 0.6667, 0.8333, 0.5294], ["N", 0.5, 0.0, 0.5294], ["N", 0.6667, 0.3333, 0.5294], ["N", 0.8333, 0.6667, 0.5294], ["N", 0.8333, 0.1667, 0.5294], ["Ga", 0.0, 0.5, 0.4877], ["Ga", 0.1667, 0.8333, 0.4877], ["Ga", 0.0, 0.0, 0.4877], ["Ga", 0.1667, 0.3333, 0.4877], ["Ga", 0.3333, 0.6667, 0.4877], ["Ga", 0.3333, 0.1667, 0.4877], ["Ga", 0.5, 0.5, 0.4877], ["Ga", 0.6667, 0.8333, 0.4877], ["Ga", 0.5, 0.0, 0.4877], ["Ga", 0.6667, 0.3333, 0.4877], ["Ga", 0.8333, 0.6667, 0.4877], ["Ga", 0.8333, 0.1667, 0.4877], ["N", 0.1667, 0.6667, 0.474], ["N", 0.3333, 1.0, 0.474], ["N", 0.1667, 0.1667, 0.474], ["N", 0.3333, 0.5, 0.474], ["N", 0.5, 0.8333, 0.474], ["N", 0.5, 0.3333, 0.474], ["N", 0.6667, 0.6667, 0.474], ["N", 0.8333, 1.0, 0.474], ["N", 0.6667, 0.1667, 0.474], ["N", 0.8333, 0.5, 0.474], ["N", 0.0, 0.8333, 0.474], ["N", 1.0, 0.3333, 0.474], ["Ga", 0.1667, 0.6667, 0.4323], ["Ga", 0.3333, 1.0, 0.4323], ["Ga", 0.1667, 0.1667, 0.4323], ["Ga", 0.3333, 0.5, 0.4323], ["Ga", 0.5, 0.8333, 0.4323], ["Ga", 0.5, 0.3333, 0.4323], ["Ga", 0.6667, 0.6667, 0.4323], ["Ga", 0.8333, 1.0, 0.4323], ["Ga", 0.6667, 0.1667, 0.4323], ["Ga", 0.8333, 0.5, 0.4323], ["Ga", 0.0, 0.8333, 0.4323], ["Ga", 1.0, 0.3333, 0.4323], ["N", 0.0, 0.5, 0.4186], ["N", 0.1667, 0.8333, 0.4186], ["N", 0.0, 0.0, 0.4186], ["N", 0.1667, 0.3333, 0.4186], ["N", 0.3333, 0.6667, 0.4186], ["N", 0.3333, 0.1667, 0.4186], ["N", 0.5, 0.5, 0.4186], ["N", 0.6667, 0.8333, 0.4186], ["N", 0.5, 0.0, 0.4186], ["N", 0.6667, 0.3333, 0.4186], ["N", 0.8333, 0.6667, 0.4186], ["N", 0.8333, 0.1667, 0.4186], ["Ga", 0.0, 0.5, 0.3769], ["Ga", 0.1667, 0.8333, 0.3769], ["Ga", 0.0, 0.0, 0.3769], ["Ga", 0.1667, 0.3333, 0.3769], ["Ga", 0.3333, 0.6667, 0.3769], ["Ga", 0.3333, 0.1667, 0.3769], ["Ga", 0.5, 0.5, 0.3769], ["Ga", 0.6667, 0.8333, 0.3769], ["Ga", 0.5, 0.0, 0.3769], ["Ga", 0.6667, 0.3333, 0.3769], ["Ga", 0.8333, 0.6667, 0.3769], ["Ga", 0.8333, 0.1667, 0.3769], ["N", 0.1667, 0.6667, 0.3632], ["N", 0.3333, 1.0, 0.3632], ["N", 0.1667, 0.1667, 0.3632], ["N", 0.3333, 0.5, 0.3632], ["N", 0.5, 0.8333, 0.3632], ["N", 0.5, 0.3333, 0.3632], ["N", 0.6667, 0.6667, 0.3632], ["N", 0.8333, 1.0, 0.3632], ["N", 0.6667, 0.1667, 0.3632], ["N", 0.8333, 0.5, 0.3632], ["N", 0.0, 0.8333, 0.3632], ["N", 1.0, 0.3333, 0.3632], ["H", 0.3333, 1.0, 0.3415], ["H", 0.1667, 0.1667, 0.3415], ["H", 0.3333, 0.5, 0.3415], ["H", 0.5, 0.8333, 0.3415], ["H", 0.6667, 0.6667, 0.3415], ["H", 0.6667, 0.1667, 0.3415], ["H", 0.8333, 0.5, 0.3415], ["H", 0.0, 0.8333, 0.3415], ["H", 1.0, 0.3333, 0.3415], ["Ga", 0.0033, 0.5033, 0.999], ["Ga", 0.1726, 0.8351, 0.0007], ["Ga", 0.0038, 0.0009, 0.0002], ["Ga", 0.1705, 0.3331, 0.0023], ["Ga", 0.3357, 0.6652, 0.9995], ["Ga", 0.3379, 0.17, 0.0033], ["Ga", 0.5019, 0.4998, 0.9996], ["Ga", 0.6695, 0.8368, 0.998], ["Ga", 0.504, 0.002, 0.0005], ["Ga", 0.6703, 0.3369, 0.0006], ["Ga", 0.8362, 0.6682, 0.0003], ["Ga", 0.8422, 0.1714, 0.0], ["N", 0.1707, 0.6674, 0.0136], ["N", 0.3391, 0.0027, 0.0147], ["N", 0.1684, 0.1655, 0.0149], ["N", 0.3374, 0.5012, 0.0139], ["N", 0.5021, 0.8328, 0.0132], ["N", 0.505, 0.3373, 0.0147], ["N", 0.6676, 0.6685, 0.0126], ["N", 0.8367, 0.0014, 0.0139], ["N", 0.6722, 0.1705, 0.0132], ["N", 0.8357, 0.5025, 0.0139], ["N", 0.0039, 0.8336, 0.0137], ["N", 0.0051, 0.3383, 0.014], ["Ga", 0.1672, 0.6664, 0.0551], ["Ga", 0.3343, 0.9999, 0.0559], ["Ga", 0.1662, 0.166, 0.0562], ["Ga", 0.3344, 0.5007, 0.0555], ["Ga", 0.5006, 0.8329, 0.0549], ["Ga", 0.5013, 0.3346, 0.0559], ["Ga", 0.6668, 0.6673, 0.0548], ["Ga", 0.8335, 0.9999, 0.0552], ["Ga", 0.6675, 0.1672, 0.0551], ["Ga", 0.8339, 0.5006, 0.0554], ["Ga", 0.0006, 0.8334, 0.0553], ["Ga", 0.0001, 0.3342, 0.0554], ["N", 0.0, 0.5, 0.0691], ["N", 0.1667, 0.8333, 0.0691], ["N", 0.0, 0.0, 0.0691], ["N", 0.1667, 0.3333, 0.0691], ["N", 0.3333, 0.6667, 0.0691], ["N", 0.3333, 0.1667, 0.0691], ["N", 0.5, 0.5, 0.0691], ["N", 0.6667, 0.8333, 0.0691], ["N", 0.5, 0.0, 0.0691], ["N", 0.6667, 0.3333, 0.0691], ["N", 0.8333, 0.6667, 0.0691], ["N", 0.8333, 0.1667, 0.0691], ["Ga", 0.0, 0.5, 0.1108], ["Ga", 0.1667, 0.8333, 0.1108], ["Ga", 0.0, 0.0, 0.1108], ["Ga", 0.1667, 0.3333, 0.1108], ["Ga", 0.3333, 0.6667, 0.1108], ["Ga", 0.3333, 0.1667, 0.1108], ["Ga", 0.5, 0.5, 0.1108], ["Ga", 0.6667, 0.8333, 0.1108], ["Ga", 0.5, 0.0, 0.1108], ["Ga", 0.6667, 0.3333, 0.1108], ["Ga", 0.8333, 0.6667, 0.1108], ["Ga", 0.8333, 0.1667, 0.1108], ["N", 0.1667, 0.6667, 0.1245], ["N", 0.3333, 1.0, 0.1245], ["N", 0.1667, 0.1667, 0.1245], ["N", 0.3333, 0.5, 0.1245], ["N", 0.5, 0.8333, 0.1245], ["N", 0.5, 0.3333, 0.1245], ["N", 0.6667, 0.6667, 0.1245], ["N", 0.8333, 1.0, 0.1245], ["N", 0.6667, 0.1667, 0.1245], ["N", 0.8333, 0.5, 0.1245], ["N", 0.0, 0.8333, 0.1245], ["N", 1.0, 0.3333, 0.1245], ["Ga", 0.1667, 0.6667, 0.1662], ["Ga", 0.3333, 1.0, 0.1662], ["Ga", 0.1667, 0.1667, 0.1662], ["Ga", 0.3333, 0.5, 0.1662], ["Ga", 0.5, 0.8333, 0.1662], ["Ga", 0.5, 0.3333, 0.1662], ["Ga", 0.6667, 0.6667, 0.1662], ["Ga", 0.8333, 1.0, 0.1662], ["Ga", 0.6667, 0.1667, 0.1662], ["Ga", 0.8333, 0.5, 0.1662], ["Ga", 0.0, 0.8333, 0.1662], ["Ga", 1.0, 0.3333, 0.1662], ["N", 0.0, 0.5, 0.1799], ["N", 0.1667, 0.8333, 0.1799], ["N", 0.0, 0.0, 0.1799], ["N", 0.1667, 0.3333, 0.1799], ["N", 0.3333, 0.6667, 0.1799], ["N", 0.3333, 0.1667, 0.1799], ["N", 0.5, 0.5, 0.1799], ["N", 0.6667, 0.8333, 0.1799], ["N", 0.5, 0.0, 0.1799], ["N", 0.6667, 0.3333, 0.1799], ["N", 0.8333, 0.6667, 0.1799], ["N", 0.8333, 0.1667, 0.1799], ["Ga", 0.0, 0.5, 0.2216], ["Ga", 0.1667, 0.8333, 0.2216], ["Ga", 0.0, 0.0, 0.2216], ["Ga", 0.1667, 0.3333, 0.2216], ["Ga", 0.3333, 0.6667, 0.2216], ["Ga", 0.3333, 0.1667, 0.2216], ["Ga", 0.5, 0.5, 0.2216], ["Ga", 0.6667, 0.8333, 0.2216], ["Ga", 0.5, 0.0, 0.2216], ["Ga", 0.6667, 0.3333, 0.2216], ["Ga", 0.8333, 0.6667, 0.2216], ["Ga", 0.8333, 0.1667, 0.2216], ["N", 0.1667, 0.6667, 0.2353], ["N", 0.3333, 1.0, 0.2353], ["N", 0.1667, 0.1667, 0.2353], ["N", 0.3333, 0.5, 0.2353], ["N", 0.5, 0.8333, 0.2353], ["N", 0.5, 0.3333, 0.2353], ["N", 0.6667, 0.6667, 0.2353], ["N", 0.8333, 1.0, 0.2353], ["N", 0.6667, 0.1667, 0.2353], ["N", 0.8333, 0.5, 0.2353], ["N", 0.0, 0.8333, 0.2353], ["N", 1.0, 0.3333, 0.2353], ["H", 0.3333, 1.0, 0.257], ["H", 0.1667, 0.1667, 0.257], ["H", 0.3333, 0.5, 0.257], ["H", 0.5, 0.8333, 0.257], ["H", 0.6667, 0.6667, 0.257], ["H", 0.6667, 0.1667, 0.257], ["H", 0.8333, 0.5, 0.257], ["H", 0.0, 0.8333, 0.257], ["H", 1.0, 0.3333, 0.257], ["Sc", 0.5727, 0.4344, 0.665], ["N", 0.3295, 0.1087, 0.6966], ["O", 0.2188, 0.8882, 0.9072], ["O", 0.8882, 0.9916, 0.7463], ["Sc", 0.0057, 0.6776, 0.661], ["O", 0.6773, 0.6656, 0.846], ["O", 0.4318, 0.3862, 0.8538], ["O", 0.6639, 0.3616, 0.9605], ["O", 0.3506, 0.8679, 0.8619], ["O", 0.4855, 0.6342, 0.8941], ["Sc", 0.8511, 0.521, 0.9372], ["Nb", 0.1753, 0.0275, 0.6667], ["N", 0.8607, 0.1736, 0.9594], ["N", 0.1251, 0.3389, 0.91], ["Sc", 0.7426, 0.3312, 0.8807], ["N", 0.6902, 0.8572, 0.9573], ["Nb", 0.5693, 0.6485, 0.8129], ["O", 0.9756, 0.502, 0.6383], ["Nb", 0.8089, 0.3438, 0.6585], ["N", 0.8523, 0.02, 0.9145], ["O", 0.5019, 0.9872, 0.6365], ["O", 0.9191, 0.2592, 0.6901], ["O", 0.4953, 0.8807, 0.912], ["Nb", 0.0323, 0.6436, 0.7661], ["O", 0.0746, 0.849, 0.6894], ["Nb", 0.4983, 0.3247, 0.9378], ["O", 0.9039, 0.1899, 0.7971], ["O", 0.1164, 0.8468, 0.7584], ["N", 0.7098, 0.1511, 0.9053], ["O", 0.4197, 0.1505, 0.9155], ["Sc", 0.0366, 0.4543, 0.7146], ["O", 0.2, 0.4947, 0.6909], ["Nb", 0.7934, 0.0772, 0.8803], ["O", 0.9222, 0.6899, 0.7942], ["Sc", 0.0305, 0.9538, 0.8788], ["Sc", 0.5379, 0.1734, 0.7215], ["O", 0.356, 0.1825, 0.9638], ["O", 0.3859, 0.5464, 0.7898], ["N", 0.1195, 0.1554, 0.6889], ["Nb", 0.3837, 0.0553, 0.8773], ["N", 0.1923, 0.8374, 0.6411], ["N", 0.9832, 0.9964, 0.6429], ["N", 0.2589, 0.2371, 0.7544], ["Nb", 0.849, 0.8497, 0.9411], ["O", 0.8895, 0.4624, 0.7505], ["O", 0.6664, 0.3189, 0.6899], ["Sc", 0.5688, 0.5136, 0.8794], ["N", 0.964, 0.075, 0.8551], ["O", 0.5585, 0.472, 0.8013], ["N", 0.1484, 0.3234, 0.6395], ["Nb", 0.8429, 0.1057, 0.719], ["O", 0.1725, 0.3829, 0.852], ["Nb", 0.9833, 0.1661, 0.6574], ["O", 0.3285, 0.6477, 0.9596], ["N", 0.2466, 0.0841, 0.8632], ["Sc", 0.2159, 0.0178, 0.9385], ["O", 0.3964, 0.3802, 0.9105], ["Sc", 0.239, 0.5537, 0.8212], ["Sc", 0.2515, 0.0441, 0.7746], ["Nb", 0.5718, 0.3028, 0.8249], ["O", 0.5234, 0.996, 0.9612], ["O", 0.8128, 0.9741, 0.6878], ["O", 0.3744, 0.0266, 0.7469], ["O", 0.8354, 0.6802, 0.9598], ["Sc", 0.3155, 0.7958, 0.9361], ["O", 0.4363, 0.6866, 0.8359], ["Nb", 0.9979, 0.2306, 0.8345], ["O", 0.1312, 0.5969, 0.7898], ["O", 0.5783, 0.3515, 0.7377], ["N", 0.68, 0.3615, 0.6366], ["N", 0.6718, 0.8018, 0.6393], ["Nb", 0.3002, 0.4784, 0.6604], ["O", 0.729, 0.4594, 0.8488], ["Nb", 0.3518, 0.3526, 0.7872], ["O", 0.1735, 0.3039, 0.8023], ["Sc", 0.15, 0.7416, 0.8746], ["O", 0.7128, 0.617, 0.6847], ["O", 0.6538, 0.4259, 0.9087], ["O", 0.2934, 0.1338, 0.637], ["Sc", 0.3143, 0.4865, 0.9349], ["O", 0.3644, 0.854, 0.6935], ["Nb", 0.032, 0.1885, 0.9357], ["O", 0.9867, 0.2731, 0.7424], ["Nb", 0.8827, 0.8311, 0.7691], ["O", 0.0109, 0.7862, 0.8565], ["O", 0.9295, 0.499, 0.8985], ["Nb", 0.2892, 0.2494, 0.7102], ["N", 0.8854, 0.271, 0.8593], ["O", 0.8683, 0.7043, 0.6381], ["O", 0.4756, 0.4688, 0.9596], ["Nb", 0.3583, 0.8331, 0.6544], ["N", 0.6709, 0.2668, 0.7997], ["Sc", 0.8527, 0.6541, 0.8344], ["O", 0.176, 0.3219, 0.9628], ["O", 0.9862, 0.5167, 0.9609], ["Nb", 0.7956, 0.8096, 0.6633], ["Nb", 0.4605, 0.776, 0.8786], ["O", 0.3765, 0.2048, 0.8031], ["O", 0.8863, 0.7949, 0.9056], ["Sc", 0.7511, 0.5024, 0.7194], ["Sc", 0.2304, 0.8729, 0.72], ["O", 0.0453, 0.9958, 0.7875], ["O", 0.249, 0.6503, 0.9007], ["N", 0.3982, 0.4138, 0.6892], ["N", 0.0179, 0.9983, 0.9591], ["N", 0.5518, 0.1856, 0.8578], ["Sc", 0.2538, 0.2748, 0.8778], ["N", 0.338, 0.6563, 0.6406], ["O", 0.1213, 0.5876, 0.8483], ["N", 0.839, 0.1971, 0.6392], ["O", 0.2102, 0.8591, 0.9622], ["N", 0.6996, 0.1222, 0.7345], ["Sc", 0.0401, 0.1644, 0.7704], ["Sc", 0.0745, 0.454, 0.8829], ["O", 0.9189, 0.5124, 0.6903], ["O", 0.8456, 0.6941, 0.7415], ["O", 0.1336, 0.1072, 0.9106], ["O", 0.4676, 0.483, 0.6367], ["Sc", 0.8025, 0.2616, 0.7703], ["Nb", 0.6942, 0.0372, 0.9406], ["O", 0.6406, 0.913, 0.8646], ["O", 0.134, 0.6587, 0.731], ["N", 0.7176, 0.7797, 0.7903]]}, "structure_after_r2scan": {"lattice_angstrom": [[9.567, 5.524, 0.0], [-9.567, 5.524, 0.0], [0.0, 0.0, 46.881]], "sites_fractional": [["Ga", 0.9962, 0.4986, 0.5981], ["Ga", 0.1696, 0.8342, 0.6], ["Ga", 0.9962, 0.9978, 0.6004], ["Ga", 0.1614, 0.3305, 0.5976], ["Ga", 0.332, 0.6617, 0.5991], ["Ga", 0.3271, 0.162, 0.5977], ["Ga", 0.4949, 0.4967, 0.5977], ["Ga", 0.6624, 0.8286, 0.5991], ["Ga", 0.5012, 0.0002, 0.5971], ["Ga", 0.6643, 0.3351, 0.5971], ["Ga", 0.8349, 0.669, 0.5984], ["Ga", 0.8292, 0.1671, 0.5987], ["N", 0.1657, 0.6653, 0.5856], ["N", 0.3333, 0.9987, 0.5845], ["N", 0.1606, 0.1634, 0.5847], ["N", 0.3289, 0.4969, 0.5842], ["N", 0.498, 0.8298, 0.5847], ["N", 0.4938, 0.3293, 0.5846], ["N", 0.6652, 0.6627, 0.585], ["N", 0.8298, 0.9983, 0.5857], ["N", 0.6648, 0.1673, 0.5842], ["N", 0.8328, 0.503, 0.584], ["N", 0.0034, 0.8362, 0.5855], ["N", 0.9966, 0.3333, 0.5843], ["Ga", 0.1667, 0.6667, 0.5437], ["Ga", 0.333, 0.9995, 0.5431], ["Ga", 0.1653, 0.1659, 0.5432], ["Ga", 0.3326, 0.4998, 0.5429], ["Ga", 0.4999, 0.8325, 0.5432], ["Ga", 0.499, 0.3327, 0.543], ["Ga", 0.6668, 0.6662, 0.5433], ["Ga", 0.8332, 0.9999, 0.5438], ["Ga", 0.6668, 0.1667, 0.5428], ["Ga", 0.8337, 0.501, 0.5429], ["Ga", 0.0011, 0.8344, 0.5436], ["Ga", 0.9996, 0.3335, 0.543], ["N", 0.0, 0.5, 0.5294], ["N", 0.1667, 0.8333, 0.5294], ["N", 0.0, 0.0, 0.5294], ["N", 0.1667, 0.3333, 0.5294], ["N", 0.3333, 0.6667, 0.5294], ["N", 0.3333, 0.1667, 0.5294], ["N", 0.5, 0.5, 0.5294], ["N", 0.6667, 0.8333, 0.5294], ["N", 0.5, 0.0, 0.5294], ["N", 0.6667, 0.3333, 0.5294], ["N", 0.8333, 0.6667, 0.5294], ["N", 0.8333, 0.1667, 0.5294], ["Ga", 0.0, 0.5, 0.4877], ["Ga", 0.1667, 0.8333, 0.4877], ["Ga", 0.0, 0.0, 0.4877], ["Ga", 0.1667, 0.3333, 0.4877], ["Ga", 0.3333, 0.6667, 0.4877], ["Ga", 0.3333, 0.1667, 0.4877], ["Ga", 0.5, 0.5, 0.4877], ["Ga", 0.6667, 0.8333, 0.4877], ["Ga", 0.5, 0.0, 0.4877], ["Ga", 0.6667, 0.3333, 0.4877], ["Ga", 0.8333, 0.6667, 0.4877], ["Ga", 0.8333, 0.1667, 0.4877], ["N", 0.1667, 0.6667, 0.474], ["N", 0.3333, 1.0, 0.474], ["N", 0.1667, 0.1667, 0.474], ["N", 0.3333, 0.5, 0.474], ["N", 0.5, 0.8333, 0.474], ["N", 0.5, 0.3333, 0.474], ["N", 0.6667, 0.6667, 0.474], ["N", 0.8333, 1.0, 0.474], ["N", 0.6667, 0.1667, 0.474], ["N", 0.8333, 0.5, 0.474], ["N", 0.0, 0.8333, 0.474], ["N", 1.0, 0.3333, 0.474], ["Ga", 0.1667, 0.6667, 0.4323], ["Ga", 0.3333, 1.0, 0.4323], ["Ga", 0.1667, 0.1667, 0.4323], ["Ga", 0.3333, 0.5, 0.4323], ["Ga", 0.5, 0.8333, 0.4323], ["Ga", 0.5, 0.3333, 0.4323], ["Ga", 0.6667, 0.6667, 0.4323], ["Ga", 0.8333, 1.0, 0.4323], ["Ga", 0.6667, 0.1667, 0.4323], ["Ga", 0.8333, 0.5, 0.4323], ["Ga", 0.0, 0.8333, 0.4323], ["Ga", 1.0, 0.3333, 0.4323], ["N", 0.0, 0.5, 0.4186], ["N", 0.1667, 0.8333, 0.4186], ["N", 0.0, 0.0, 0.4186], ["N", 0.1667, 0.3333, 0.4186], ["N", 0.3333, 0.6667, 0.4186], ["N", 0.3333, 0.1667, 0.4186], ["N", 0.5, 0.5, 0.4186], ["N", 0.6667, 0.8333, 0.4186], ["N", 0.5, 0.0, 0.4186], ["N", 0.6667, 0.3333, 0.4186], ["N", 0.8333, 0.6667, 0.4186], ["N", 0.8333, 0.1667, 0.4186], ["Ga", 0.0, 0.5, 0.3769], ["Ga", 0.1667, 0.8333, 0.3769], ["Ga", 0.0, 0.0, 0.3769], ["Ga", 0.1667, 0.3333, 0.3769], ["Ga", 0.3333, 0.6667, 0.3769], ["Ga", 0.3333, 0.1667, 0.3769], ["Ga", 0.5, 0.5, 0.3769], ["Ga", 0.6667, 0.8333, 0.3769], ["Ga", 0.5, 0.0, 0.3769], ["Ga", 0.6667, 0.3333, 0.3769], ["Ga", 0.8333, 0.6667, 0.3769], ["Ga", 0.8333, 0.1667, 0.3769], ["N", 0.1667, 0.6667, 0.3632], ["N", 0.3333, 1.0, 0.3632], ["N", 0.1667, 0.1667, 0.3632], ["N", 0.3333, 0.5, 0.3632], ["N", 0.5, 0.8333, 0.3632], ["N", 0.5, 0.3333, 0.3632], ["N", 0.6667, 0.6667, 0.3632], ["N", 0.8333, 1.0, 0.3632], ["N", 0.6667, 0.1667, 0.3632], ["N", 0.8333, 0.5, 0.3632], ["N", 0.0, 0.8333, 0.3632], ["N", 1.0, 0.3333, 0.3632], ["H", 0.3333, 1.0, 0.3415], ["H", 0.1667, 0.1667, 0.3415], ["H", 0.3333, 0.5, 0.3415], ["H", 0.5, 0.8333, 0.3415], ["H", 0.6667, 0.6667, 0.3415], ["H", 0.6667, 0.1667, 0.3415], ["H", 0.8333, 0.5, 0.3415], ["H", 0.0, 0.8333, 0.3415], ["H", 1.0, 0.3333, 0.3415], ["Ga", 0.0026, 0.5055, 0.9978], ["Ga", 0.1717, 0.8354, 0.001], ["Ga", 0.0017, 0.0, 1.0], ["Ga", 0.1689, 0.3324, 0.0019], ["Ga", 0.3336, 0.6641, 0.999], ["Ga", 0.3357, 0.1685, 0.0032], ["Ga", 0.5002, 0.4983, 0.9992], ["Ga", 0.6678, 0.8367, 0.9981], ["Ga", 0.5041, 0.0032, 0.0014], ["Ga", 0.6687, 0.3358, 0.0005], ["Ga", 0.8345, 0.6681, 0.0003], ["Ga", 0.8409, 0.1716, 0.9997], ["N", 0.1697, 0.6674, 0.0134], ["N", 0.3381, 0.0026, 0.0149], ["N", 0.1669, 0.1651, 0.0148], ["N", 0.3362, 0.5004, 0.0136], ["N", 0.4998, 0.8319, 0.013], ["N", 0.5034, 0.3362, 0.0145], ["N", 0.6657, 0.6676, 0.0125], ["N", 0.8353, 0.0015, 0.0139], ["N", 0.6732, 0.172, 0.0137], ["N", 0.8349, 0.5022, 0.0134], ["N", 0.0025, 0.8331, 0.0137], ["N", 0.0046, 0.34, 0.0133], ["Ga", 0.1669, 0.6661, 0.0549], ["Ga", 0.334, 0.9999, 0.056], ["Ga", 0.1659, 0.1659, 0.056], ["Ga", 0.3342, 0.5006, 0.0552], ["Ga", 0.5, 0.8325, 0.0549], ["Ga", 0.5011, 0.3345, 0.0558], ["Ga", 0.6663, 0.667, 0.0547], ["Ga", 0.8333, 0.0, 0.0551], ["Ga", 0.668, 0.1678, 0.0553], ["Ga", 0.834, 0.5005, 0.0551], ["Ga", 0.0002, 0.8334, 0.0553], ["Ga", 0.0001, 0.3346, 0.055], ["N", 0.0, 0.5, 0.0691], ["N", 0.1667, 0.8333, 0.0691], ["N", 0.0, 0.0, 0.0691], ["N", 0.1667, 0.3333, 0.0691], ["N", 0.3333, 0.6667, 0.0691], ["N", 0.3333, 0.1667, 0.0691], ["N", 0.5, 0.5, 0.0691], ["N", 0.6667, 0.8333, 0.0691], ["N", 0.5, 0.0, 0.0691], ["N", 0.6667, 0.3333, 0.0691], ["N", 0.8333, 0.6667, 0.0691], ["N", 0.8333, 0.1667, 0.0691], ["Ga", 0.0, 0.5, 0.1108], ["Ga", 0.1667, 0.8333, 0.1108], ["Ga", 0.0, 0.0, 0.1108], ["Ga", 0.1667, 0.3333, 0.1108], ["Ga", 0.3333, 0.6667, 0.1108], ["Ga", 0.3333, 0.1667, 0.1108], ["Ga", 0.5, 0.5, 0.1108], ["Ga", 0.6667, 0.8333, 0.1108], ["Ga", 0.5, 0.0, 0.1108], ["Ga", 0.6667, 0.3333, 0.1108], ["Ga", 0.8333, 0.6667, 0.1108], ["Ga", 0.8333, 0.1667, 0.1108], ["N", 0.1667, 0.6667, 0.1245], ["N", 0.3333, 1.0, 0.1245], ["N", 0.1667, 0.1667, 0.1245], ["N", 0.3333, 0.5, 0.1245], ["N", 0.5, 0.8333, 0.1245], ["N", 0.5, 0.3333, 0.1245], ["N", 0.6667, 0.6667, 0.1245], ["N", 0.8333, 1.0, 0.1245], ["N", 0.6667, 0.1667, 0.1245], ["N", 0.8333, 0.5, 0.1245], ["N", 0.0, 0.8333, 0.1245], ["N", 1.0, 0.3333, 0.1245], ["Ga", 0.1667, 0.6667, 0.1662], ["Ga", 0.3333, 1.0, 0.1662], ["Ga", 0.1667, 0.1667, 0.1662], ["Ga", 0.3333, 0.5, 0.1662], ["Ga", 0.5, 0.8333, 0.1662], ["Ga", 0.5, 0.3333, 0.1662], ["Ga", 0.6667, 0.6667, 0.1662], ["Ga", 0.8333, 1.0, 0.1662], ["Ga", 0.6667, 0.1667, 0.1662], ["Ga", 0.8333, 0.5, 0.1662], ["Ga", 0.0, 0.8333, 0.1662], ["Ga", 1.0, 0.3333, 0.1662], ["N", 0.0, 0.5, 0.1799], ["N", 0.1667, 0.8333, 0.1799], ["N", 0.0, 0.0, 0.1799], ["N", 0.1667, 0.3333, 0.1799], ["N", 0.3333, 0.6667, 0.1799], ["N", 0.3333, 0.1667, 0.1799], ["N", 0.5, 0.5, 0.1799], ["N", 0.6667, 0.8333, 0.1799], ["N", 0.5, 0.0, 0.1799], ["N", 0.6667, 0.3333, 0.1799], ["N", 0.8333, 0.6667, 0.1799], ["N", 0.8333, 0.1667, 0.1799], ["Ga", 0.0, 0.5, 0.2216], ["Ga", 0.1667, 0.8333, 0.2216], ["Ga", 0.0, 0.0, 0.2216], ["Ga", 0.1667, 0.3333, 0.2216], ["Ga", 0.3333, 0.6667, 0.2216], ["Ga", 0.3333, 0.1667, 0.2216], ["Ga", 0.5, 0.5, 0.2216], ["Ga", 0.6667, 0.8333, 0.2216], ["Ga", 0.5, 0.0, 0.2216], ["Ga", 0.6667, 0.3333, 0.2216], ["Ga", 0.8333, 0.6667, 0.2216], ["Ga", 0.8333, 0.1667, 0.2216], ["N", 0.1667, 0.6667, 0.2353], ["N", 0.3333, 1.0, 0.2353], ["N", 0.1667, 0.1667, 0.2353], ["N", 0.3333, 0.5, 0.2353], ["N", 0.5, 0.8333, 0.2353], ["N", 0.5, 0.3333, 0.2353], ["N", 0.6667, 0.6667, 0.2353], ["N", 0.8333, 1.0, 0.2353], ["N", 0.6667, 0.1667, 0.2353], ["N", 0.8333, 0.5, 0.2353], ["N", 0.0, 0.8333, 0.2353], ["N", 1.0, 0.3333, 0.2353], ["H", 0.3333, 1.0, 0.257], ["H", 0.1667, 0.1667, 0.257], ["H", 0.3333, 0.5, 0.257], ["H", 0.5, 0.8333, 0.257], ["H", 0.6667, 0.6667, 0.257], ["H", 0.6667, 0.1667, 0.257], ["H", 0.8333, 0.5, 0.257], ["H", 0.0, 0.8333, 0.257], ["H", 1.0, 0.3333, 0.257], ["Sc", 0.5629, 0.425, 0.6651], ["N", 0.3323, 0.114, 0.6938], ["O", 0.1849, 0.8685, 0.9064], ["O", 0.8656, 0.9784, 0.747], ["Sc", 0.9994, 0.6712, 0.6614], ["O", 0.657, 0.653, 0.8469], ["O", 0.4156, 0.3793, 0.8542], ["O", 0.6602, 0.3578, 0.9604], ["O", 0.3305, 0.8535, 0.8611], ["O", 0.4615, 0.6199, 0.8966], ["Sc", 0.8407, 0.518, 0.9366], ["Nb", 0.1757, 0.0237, 0.6668], ["N", 0.8599, 0.174, 0.9589], ["N", 0.1191, 0.3332, 0.9101], ["Sc", 0.7254, 0.3155, 0.8804], ["N", 0.6828, 0.8542, 0.9572], ["Nb", 0.5479, 0.6364, 0.8141], ["O", 0.9711, 0.4985, 0.6378], ["Nb", 0.8045, 0.3389, 0.6585], ["N", 0.8484, 0.0131, 0.9138], ["O", 0.4982, 0.9811, 0.6366], ["O", 0.9064, 0.2477, 0.6903], ["O", 0.4517, 0.8633, 0.913], ["Nb", 0.0142, 0.6268, 0.7668], ["O", 0.0757, 0.8451, 0.6901], ["Nb", 0.4904, 0.3149, 0.9379], ["O", 0.8871, 0.1753, 0.7968], ["O", 0.1223, 0.8285, 0.7614], ["N", 0.6909, 0.1351, 0.9051], ["O", 0.407, 0.1379, 0.915], ["Sc", 0.022, 0.4406, 0.7148], ["O", 0.1847, 0.4851, 0.69], ["Nb", 0.7792, 0.061, 0.8807], ["O", 0.9051, 0.677, 0.7937], ["Sc", 0.0133, 0.9394, 0.8791], ["Sc", 0.5258, 0.167, 0.7204], ["O", 0.3489, 0.1753, 0.9637], ["O", 0.3672, 0.5341, 0.7907], ["N", 0.1156, 0.1539, 0.6901], ["Nb", 0.3678, 0.0412, 0.877], ["N", 0.1893, 0.8346, 0.6415], ["N", 0.981, 0.9955, 0.6428], ["N", 0.2471, 0.2319, 0.7544], ["Nb", 0.8405, 0.8457, 0.941], ["O", 0.8676, 0.4487, 0.7494], ["O", 0.6639, 0.3113, 0.6899], ["Sc", 0.5521, 0.5046, 0.8805], ["N", 0.942, 0.0541, 0.8538], ["O", 0.541, 0.4613, 0.8021], ["N", 0.1454, 0.3195, 0.6387], ["Nb", 0.8263, 0.0936, 0.7192], ["O", 0.1515, 0.3649, 0.8522], ["Nb", 0.9839, 0.1646, 0.658], ["O", 0.3166, 0.6373, 0.9592], ["N", 0.2317, 0.0703, 0.863], ["Sc", 0.2069, 0.0105, 0.938], ["O", 0.3856, 0.3664, 0.9108], ["Sc", 0.2172, 0.5328, 0.8218], ["Sc", 0.2415, 0.0325, 0.775], ["Nb", 0.5573, 0.292, 0.8244], ["O", 0.5407, 0.0195, 0.963], ["O", 0.8041, 0.9638, 0.688], ["O", 0.3599, 0.0244, 0.7453], ["O", 0.8271, 0.6775, 0.96], ["Sc", 0.2643, 0.7572, 0.9348], ["O", 0.4122, 0.6684, 0.8376], ["Nb", 0.9768, 0.2124, 0.8345], ["O", 0.0991, 0.5606, 0.7897], ["O", 0.5527, 0.3458, 0.7337], ["N", 0.6739, 0.3553, 0.6368], ["N", 0.6715, 0.8001, 0.6387], ["Nb", 0.2926, 0.4732, 0.6608], ["O", 0.7122, 0.4464, 0.8483], ["Nb", 0.3343, 0.3412, 0.7878], ["O", 0.1549, 0.2868, 0.803], ["Sc", 0.1275, 0.7274, 0.8727], ["O", 0.7071, 0.6091, 0.684], ["O", 0.6417, 0.4168, 0.9084], ["O", 0.2853, 0.1286, 0.6362], ["Sc", 0.3106, 0.4786, 0.9345], ["O", 0.3581, 0.8486, 0.6941], ["Nb", 0.0277, 0.1832, 0.9356], ["O", 0.9712, 0.26, 0.7424], ["Nb", 0.8608, 0.8181, 0.7693], ["O", 0.9886, 0.7732, 0.8555], ["O", 0.9104, 0.4835, 0.8983], ["Nb", 0.2889, 0.2483, 0.7103], ["N", 0.8653, 0.2539, 0.8596], ["O", 0.8677, 0.7033, 0.638], ["O", 0.4725, 0.4631, 0.9593], ["Nb", 0.3545, 0.8297, 0.655], ["N", 0.6538, 0.2578, 0.7982], ["Sc", 0.8294, 0.6411, 0.8337], ["O", 0.1729, 0.3143, 0.9626], ["O", 0.9909, 0.5318, 0.9596], ["Nb", 0.7903, 0.8053, 0.6634], ["Nb", 0.437, 0.7625, 0.8801], ["O", 0.3608, 0.1934, 0.8032], ["O", 0.8644, 0.7801, 0.9056], ["Sc", 0.7394, 0.4944, 0.7189], ["Sc", 0.218, 0.8529, 0.7213], ["O", 0.0316, 0.9796, 0.785], ["O", 0.2204, 0.6327, 0.899], ["N", 0.3918, 0.4151, 0.6894], ["N", 0.0115, 0.9936, 0.9591], ["N", 0.5338, 0.1719, 0.8569], ["Sc", 0.24, 0.2628, 0.8779], ["N", 0.3348, 0.6539, 0.6408], ["O", 0.0982, 0.5699, 0.8475], ["N", 0.8384, 0.1938, 0.6392], ["O", 0.2059, 0.858, 0.9625], ["N", 0.6845, 0.1134, 0.7342], ["Sc", 0.0254, 0.1526, 0.7702], ["Sc", 0.0549, 0.4379, 0.8827], ["O", 0.9114, 0.5054, 0.6898], ["O", 0.8373, 0.6887, 0.7411], ["O", 0.1226, 0.0991, 0.9102], ["O", 0.4618, 0.4766, 0.6366], ["Sc", 0.7886, 0.2505, 0.7704], ["Nb", 0.6903, 0.0369, 0.941], ["O", 0.6188, 0.8946, 0.8672], ["O", 0.1171, 0.6409, 0.7311], ["N", 0.6973, 0.7652, 0.791]]}, "definitions": "The barrier for holes is the channel's valence edge less the insulator's, and that for electrons is the insulator's conduction edge less the channel's. By our own rule, the glass's valence edge passes over one filled level for every 20 anions, which in oxides usually puts it 0.2 to 0.7 eV under the highest, and with nitrogen can put it further. Its conduction edge passes over up to as many empty levels that are spread over fewer than ten atoms.", "notes_on_the_results": {"known_limit": "Against 12 measured cases on GaN and SiC, ten of this method's conduction edges were within about 0.8 eV, as often high as low. MgO's was about 3 eV too low, and that of an oxide of Al and Ti 1.5 eV too high. So a change in the barrier for electrons between insulators was no better than predicting none. "}, "run_times": ["r²SCAN and HSE06 on the channel's crystal (4 atoms): 11 s on 16 vCPUs (Intel Xeon).", "melt, quench and vibrations of the glass with PET-MAD, 6 runs (104 atoms): 2,026 to 2,110 s each on 4 vCPUs (AMD EPYC).", "r²SCAN relaxation of the glass in the DFT code, 6 runs (104 atoms): 178 to 397 s each on 16 vCPUs (AMD EPYC, Intel Xeon).", "levels of the glass in the DFT code, once with HSE06 and twice with dielectric-dependent PBE0, 6 runs (104 atoms): 234 to 403 s each on 16 vCPUs (AMD EPYC, Intel Xeon).", "melt and quench of the insulator on the channel with PET-MAD, 10 runs (291 atoms): 826 to 1,740 s each on 16 vCPUs (AMD EPYC, Intel Xeon).", "r²SCAN relaxation of the stack in the DFT code, 10 runs (381 atoms): 379 to 736 s each on 16 vCPUs (AMD EPYC, Intel Xeon)."]}